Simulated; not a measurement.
{"formula": "PdGeSeS2", "space_group": "C2/m", "property": "point defect", "of": {"defect": "Se vacancy"}, "method": {"name": "DD-RSH-CAM supercell at one k-point, with the atoms held where r²SCAN+rVV10 left them after a search in PBEsol, and corrected for its size", "program": "VASP 6.6.1, with our DFT code for the band gap and the permittivities, and pydefect 0.10.1 for the correction", "known_error": "Seven anion vacancies' levels were 0.2 eV from measured ones on average."}, "notes": ["Charges from +2 to −2 were calculated, in a supercell of 50 atoms whose images lie 10.1 Å apart. There, at one mean-value k-point, away from Γ, VASP relaxed twelve defect structures with PBEsol, and then, with r²SCAN+rVV10, the best at each charge that the defect held. A relaxation stops, often at its first step in the second functional, once it is predicted to gain under 4 meV more in the first or 8 meV in the second, and that gain is counted. One that runs out of steps may have up to 50 meV left. The size correction (after Kumagai and Oba) uses a static permittivity of 6.4 to 11.7 by axis.", "VASP then ran DD-RSH-CAM on three of the defect's structures and on the perfect cell, with the atoms held. Those are the states that were stable in r²SCAN or might become so, and the hybrid hasn't tested any other charge. The valence-band top is the perfect cell's highest level, moved by r²SCAN's step from its k-point to the true top, and the gap of 2.5 eV is DD-RSH-CAM's by our DFT code. DD-RSH-CAM's share of exact exchange falls from 100% at short range to 13% at long range, which is the inverse of the crystal's electronic permittivity, and is half way between at 0.4 Å. Where a band edge is made of d levels whose shell isn't full, DD-RSH-CAM's gap can be far too wide: by 1 to 3 eV in the monoxides from MnO to NiO (Liu et al., 2020, J. Phys.: Condens. Matter 32, 015502). In our tests it is 0.7 eV too wide in TiO₂, whose shell is empty, and in LiCoO₂, whose cobalt has no moment, it is 6.5 eV where HSE06 gives 4.2.", "Only the nearest neighbours are listed, so longer bonds may be left out.", "The remaining notes are on the crystal's structure and ground state.", "The gap in r²SCAN+rVV10 is typically 20 to 30% too narrow, by our tests."], "caution": "Some of these results are doubtful; see the notes after them.", "values": {"host_band_gap_eV": 2.48, "stable_charges": [0, -1, -2], "further_charges_may_be_stable": true, "transition_levels": [{"charges": "0/-1", "above_valence_band_eV": 1.82, "below_conduction_band_eV": 0.66}, {"charges": "-1/-2", "above_valence_band_eV": 2.19, "below_conduction_band_eV": 0.29}]}, "structure": {"cell": {"a": 14.324, "b": 3.502, "c": 9.364, "beta": 107.33}, "sites": [["Pd", "4i", 0.1174, 0, 0.4823], ["Ge", "4i", 0.4152, 0, 0.1904], ["Se", "4i", 0.4118, 0, 0.7071], ["S", "4i", 0.1294, 0, 0.9646], ["S", "4i", 0.3251, 0, 0.3476]], "relaxed_in": "r²SCAN+rVV10", "starting_structure": "a calculated one from the Open Quantum Materials Database"}, "ground_state": {"method": "r²SCAN+rVV10", "program": "our DFT code", "energy_above_hull_meV_per_atom": 2, "magnetic_order": "none"}, "notes_on_the_results": {"notes": ["As the Fermi level rises through the gap, the defect's charge goes from 0 to −1, then −2. (0/−1) lies 1.82 eV above the valence-band top and 0.66 eV below the conduction-band bottom. (−1/−2) lies 2.19 eV above the valence-band top and 0.29 eV below the conduction-band bottom. No positive state was found to be stable in the gap.", "Counting from the valence-band top, the study from r²SCAN+rVV10's energies, in HSE06's gap of 2.0 eV, has (0/−1) at 1.58 eV; (−1/−2) at 1.80 eV. That puts (0/−1) 0.46 eV and (−1/−2) 0.25 eV below HSE06's conduction-band bottom.", "At a charge of 0, its nearest Ge (at first 2.38 Å away) moves about 0.5 Å inwards, and its 2 nearest Pd (at first 2.44 Å away) move about 0.2 Å inwards. At a charge of −1, with one unpaired electron and 49% of the atoms' spin on one Pd, its nearest Ge (at first 2.38 Å away) moves about 0.55 Å inwards, and its 2 nearest Pd (at first 2.44 Å away) move about 0.3 Å inwards. At a charge of −2, one Pd atom nearby moves 1.2 Å towards the site, and then has 1 Ge at 2.34 Å, 1 S at 2.35 Å, 1 Se at 2.54 Å and 1 Pd at 2.69 Å.", "That near the conduction-band bottom, and at so high a charge, (−1/−2) may not lie in the gap at all, given the error of the correction for the cell's size.", "The study in r²SCAN has these doubts, which the hybrid hasn't tested. With the Fermi level at the valence-band top, S on Se's site and a distant vacancy of S together cost 0.6 eV less, so there this vacancy may turn into such a pair."]}, "run_times": {"this_property": ["Our DFT code, r²SCAN DFPT permittivity and Born charges with their ground state (10 atoms, 60 k-points, further k-points of its own for the field's response): 25 s on 16 vCPUs (AMD EPYC).", "Our DFT code, RPA@r²SCAN dielectric matrix at one q-point with its ground state (10 atoms, 3 k-points, 935 empty bands, 150 eV screening cutoff): 9 s on 16 vCPUs (AMD EPYC).", "Our DFT code, DD-RSH-CAM single point (10 atoms, 60 k-points): 55 s on 16 vCPUs (AMD EPYC).", "Our DFT code, DD-RSH-CAM's screened stand-in single point with band energies (10 atoms, 60 k-points, bands at 5 k-points): 2.1 min on 16 vCPUs (AMD EPYC).", "Our DFT code, r²SCAN single point, 2 runs (10 atoms): 11 s (60 k-points) and 23 s (225 k-points) on 4 vCPUs (AMD EPYC).", "Our DFT code, r²SCAN single point with band energies (10 atoms, 60 k-points, bands at 104 k-points): 9 s on 16 vCPUs (AMD EPYC).", "Our DFT code, r²SCAN single point with band energies, 2 runs (10 atoms, 60 k-points): 13 s (bands at 26 k-points) and 16 s (bands at 32 k-points) on 4 vCPUs (AMD EPYC).", "Our DFT code, HSE06 single point with band energies (10 atoms, 60 k-points, bands at 5 k-points): 2.2 min on 16 vCPUs (Intel Xeon).", "Our DFT code, r²SCAN single point with band energies (10 atoms, 96 k-points, bands at 4 k-points): 10 s on 4 vCPUs (Intel Xeon).", "Our DFT code, r²SCAN DFPT Γ-point phonons, permittivity and Born charges with their ground state (10 atoms, 60 k-points, further k-points of its own for the field's response): 56 s on 16 vCPUs (Intel Xeon).", "pydefect, finite-size charge corrections, 13 runs: 2 to 3 s each on 4 vCPUs, summing to 28 s.", "Its runs, timed or not, include those on the perfect crystal, and the semilocal search for the defect's structures."]}}